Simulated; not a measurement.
{"formula": "BaSr3P2Br2", "space_group": "Cm", "property": "spin–orbit splittings at the band edges", "method": {"name": "r²SCAN with spin–orbit coupling", "program": "dft", "known_error": "In our tests on 11 semiconductors with no atom heavier than tellurium, r²SCAN's split-off energies were typically 5% under the measured ones (in Carrier and Wei, arXiv:cond-mat/0403409), while its gaps are usually too narrow, and its spin splittings have had only one test against measurement (Sakano et al., arXiv:1205.3005)."}, "notes": ["The bands, and so the gap, were made self-consistent with spin–orbit coupling, with no atom moved.", "Coordinates of k are in the reciprocal axes of the conventional cell.", "The remaining notes are on the crystal's structure and ground state.", "The gap in r²SCAN+rVV10 is typically 20 to 30% too narrow, by our tests."], "structure": {"cell": {"a": 15.112, "b": 4.501, "c": 7.807, "beta": 99.96}, "sites": [["Ba", "2a", 0, 0, 0], ["Sr", "2a", 0.2174, 0, 0.7382], ["Sr", "2a", 0.5089, 0, 0.5046], ["Sr", "2a", 0.7144, 0, 0.2407], ["P", "2a", 0.1117, 0, 0.3754], ["P", "2a", 0.6153, 0, 0.8688], ["Br", "2a", 0.3542, 0, 0.1338], ["Br", "2a", 0.8589, 0, 0.6072]], "relaxed_in": "r²SCAN+rVV10", "starting_structure": "a calculated one, made by putting other elements into a structure from the Materials Project or the Crystallography Open Database and relaxing it with the learned potential PET-OMat"}, "values": {"r²SCAN_gap_without_the_coupling_eV": 1.7, "r²SCAN_gap_with_the_coupling_eV": 1.69, "valence_top_at": "Γ", "conduction_bottom_at": "zone-boundary point k = (1, 0, 0)", "valence_spin_splitting_meV": 0, "valence_spin_splitting_coefficient_α_eV_Å": "under 0.05", "conduction_spin_splitting_meV": 0, "conduction_spin_splitting_coefficient_α_eV_Å": "under 0.05"}, "ground_state": {"method": "r²SCAN+rVV10", "program": "dft", "energy_above_hull_meV_per_atom": 7, "magnetic_order": "none"}, "notes_on_the_results": {"notes": ["Without the coupling, neither edge is a threefold level that lies clear of the other bands, so no split-off energy is given.", "Spins at the valence edge: the band's two branches lie within 1 meV of each other. Near Γ they have no splitting that is linear in k, or one with a coefficient under 0.05 eV Å. The fit gives about 0.011, which is too small to be resolved here.", "Spins at the conduction edge: the band's two branches lie within 1 meV of each other. Near the zone-boundary point k = (1, 0, 0) they have no splitting that is linear in k, or one with a coefficient under 0.05 eV Å. The fit gives about 0.017, which is too small to be resolved here."]}, "run_times": {"this_property": ["r²SCAN single point, 2 runs (8 atoms): 8 s (36 k-points) and 11 s (128 k-points) on 4 vCPUs (AMD EPYC).", "r²SCAN single point with band energies, 3 runs (8 atoms, 36 k-points): from 11 s (bands at 17 k-points) to 16 s (bands at 100 k-points) on 4 vCPUs (AMD EPYC), summing to 42 s.", "r²SCAN+SOC single point with band energies (8 atoms, 36 k-points, with a search for the band edges over many further k-points): 26 s on 16 vCPUs (AMD EPYC).", "Together these used 11 vCPU-minutes."]}}